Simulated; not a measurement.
{"formula": "CaCo9Si4", "space_group": "I4/mcm", "property": "orbital make-up of the electronic states", "method": {"name": "r²SCAN, with Löwdin's projections of the states", "program": "our DFT code", "known_error": "In our tests on 61 crystals, our DFT code and VASP agreed within 0.05 eV on a centre and 1 point on a share nine times in ten, but another choice of orbitals often changes a share by 10 to 60% of itself, and typically moves a centre by 0.1 eV, or by 0.3 for an early metal's d and 0.7 for a metal's p."}, "notes": ["Our DFT code projects the states on free atoms' orbitals, made orthogonal by Löwdin's method, and our own script averages over energy, so counts and shares are approximate.", "A shell's centre is the mean energy of the middle 80% of its filled states, over all its element's atoms, and its marks are the means around their 10% and 90% points. Its count includes its share of the bonds, so a formally empty shell has one too.", "Energies are from the Fermi level, and states are counted down to −12 eV, or −17 for Si 3p. A shell may have gaps between its marks, so its centre is a mean and needn't be a level. Weight in a distant band can pull a mark far out, and the centre too.", "Densities of states are of both spins, and are converged to about 5%, except beside narrow peaks and in dips. Those at the Fermi level are averaged over about 0.1 eV, so beside a steep edge they take in its tail.", "The rest of the states lies in shells that aren't named, such as most elements' outer s, or in no orbital, as between the atoms. Most metals' empty p shells aren't projected on, so their neighbours' counts and shares take in part of that weight.", "The empty d shell of Ca is projected on for the shares, and not for the counts.", "The d shell of Ca is wide enough to take in part of the neighbours' states, so its weight at the Fermi level can be too high.", "The remaining notes are on the crystal's structure and ground state.", "r²SCAN puts the magnetic metals Cr, Fe and Co too low in energy beside many of their compounds, so one that has been made can seem unstable, most of all where that element is among its competing phases.", "r²SCAN can give a metal moments that are too large, or that the real one lacks, and can choose the wrong order."], "values": {"filled_shells": {"Co 3d": {"electrons_per_atom": 7.9, "centre_eV": -2.36, "lower_mark_eV": -4.6, "upper_mark_eV": -0.7}, "Si 3p": {"electrons_per_atom": 3.1, "centre_eV": -4.37, "lower_mark_eV": -7.1, "upper_mark_eV": -1.6}}, "states_at_the_fermi_level_per_eV_per_atom": 0.37, "mean_states_per_eV_per_atom_in_ranges_from_the_fermi_level": {"−1.5 to 0 eV": 1.16, "−0.3 to 0 eV": 0.62, "0 to 0.3 eV": 0.46, "0 to 1.5 eV": 0.68}, "shares_at_the_fermi_level_percent": {"Co 3d": 70, "Si 3p": 15, "Ca 3d": 3, "the rest": 11}, "states_at_the_fermi_level_per_eV_per_atom_of_its_element": {"Ca 3d": 0.16, "Co 3d": 0.41, "Si 3p": 0.2}}, "structure": {"cell": {"a": 7.643, "c": 11.574}, "sites": [["Ca", "4a", 0, 0, 0.25], ["Co", "4d", 0, 0.5, 0], ["Co", "16k", 0.0688, 0.1962, 0], ["Co", "16l", 0.1296, 0.6296, 0.3199], ["Si", "16l", 0.1667, 0.6667, 0.1251]], "relaxed_in": "r²SCAN", "starting_structure": "a calculated one from the Alexandria database"}, "ground_state": {"method": "r²SCAN", "program": "our DFT code", "energy_above_hull_meV_per_atom": 10, "magnetic_order": "ferromagnetic"}, "notes_on_the_results": {"notes": ["Within 1.5 eV of the Fermi level the density of states, per eV and atom and averaged over about 0.1 eV, is highest (1.67) at −1.15 eV. Within 1.5 eV of the Fermi level it is lowest (0.35) at +0.05 eV."]}, "run_times": {"this_property": ["Our DFT code, r²SCAN single point with density of states, 2 runs (28 atoms, 6×6×6 k-mesh, 12×12×12 k-mesh for the density of states, spin-polarised): 4.4 to 6.2 min each on 16 vCPUs (Intel Xeon).", "Of these, the runs added for the analysis of the shells (methods run: r²SCAN) used 99 vCPU-minutes.", "Of these, the runs added for the analysis of the Fermi level (methods run: r²SCAN) used 70 vCPU-minutes.", "A calculation may also rest on runs that weren't added for it."]}}